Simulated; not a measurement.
{"formula": "NaLiZnH4", "space_group": "Cmcm", "property": "band gap", "method": {"name": "HSE06, without phonons or spin–orbit coupling, but for the values that name the coupling", "program": "dft", "known_error": "In our tests on crystals other than halides to which it gave 4 to 6 eV, HSE06 missed 14 measured band gaps by 0.4 eV on average, nearly always too narrow, and 28 edges of absorption by as much, either way."}, "values": {"band_gap_eV": 4.7, "gap_type": "direct", "valence_top_at": "Γ", "conduction_bottom_at": "Γ", "least_direct_gap_eV": 4.7, "band_gap_with_spin_orbit_eV": 4.7}, "structure": {"cell": {"a": 5.812, "b": 8.837, "c": 6.234}, "sites": [["Na", "4a", 0, 0, 0], ["Li", "4c", 0, 0.3502, 0.25], ["Zn", "4c", 0, 0.6421, 0.25], ["H", "8f", 0, 0.2589, 0.5305], ["H", "8g", 0.2179, 0.5196, 0.25]], "relaxed_in": "r²SCAN", "starting_structure": "a calculated one from the Alexandria database"}, "ground_state": {"method": "r²SCAN", "program": "dft", "energy_above_hull_meV_per_atom": 22, "band_gap_eV": 4.08, "magnetic_order": "none"}, "notes_on_the_results": {"notes": ["Spin–orbit coupling doesn't change the gap in r²SCAN on this structure, and so is taken not to change HSE06's."]}, "run_times": {"this_property": ["HSE06 single point with band energies (14 atoms, 45 k-points, bands at 3 k-points): 6 s on 16 vCPUs (AMD EPYC).", "r²SCAN+SOC single point with band energies (14 atoms, 60 k-points, with a search for the band edges over many further k-points): 11 s on 16 vCPUs (Intel Xeon).", "Together these used 4.5 vCPU-minutes.", "Of these, the runs added for a study of the band edges with spin–orbit coupling (methods run: r²SCAN+SOC) used 2.9 vCPU-minutes.", "A calculation may also rest on runs that weren't added for it."]}}